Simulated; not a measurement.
{"formula": "CoRh2Al4", "space_group": "P4/mmm", "property": "orbital make-up of the electronic states", "method": {"name": "r²SCAN, with Löwdin's projections of the states", "program": "our DFT code", "known_error": "In our tests on 61 crystals, our DFT code and VASP agreed within 0.05 eV on a centre and 1 point on a share nine times in ten, but another choice of orbitals often changes a share by 10 to 60% of itself, and typically moves a centre by 0.1 eV, or by 0.3 for an early metal's d and 0.7 for a metal's p."}, "notes": ["Our DFT code projects the states on free atoms' orbitals, made orthogonal by Löwdin's method, and our own script averages over energy, so counts and shares are approximate.", "A shell's centre is the mean energy of the middle 80% of its filled states, over all its element's atoms, and its marks are the means around their 10% and 90% points. Its count includes its share of the bonds, so a formally empty shell has one too.", "Energies are from the Fermi level, and states are counted down to −12 eV, or −17 for Al 3p. A shell may have gaps between its marks, so its centre is a mean and needn't be a level. Weight in a distant band can pull a mark far out, and the centre too.", "Densities of states are of both spins, and are converged to about 5%, except beside narrow peaks and in dips. Those at the Fermi level are averaged over about 0.1 eV, so beside a steep edge they take in its tail.", "The rest of the states lies in shells that aren't named, such as most elements' outer s, or in no orbital, as between the atoms. Most metals' empty p shells aren't projected on, so their neighbours' counts and shares take in part of that weight.", "The remaining notes are on the crystal's structure and ground state.", "r²SCAN puts the magnetic metals Cr, Fe and Co too low in energy beside many of their compounds, so one that has been made can seem unstable, most of all where that element is among its competing phases.", "r²SCAN can give a metal moments that are too large, or that the real one lacks, and can choose the wrong order."], "structure": {"cell": {"a": 4.152, "c": 5.759}, "sites": [["Co", "1a", 0, 0, 0], ["Rh", "1b", 0, 0, 0.5], ["Rh", "1c", 0.5, 0.5, 0], ["Al", "4i", 0, 0.5, 0.2517]], "relaxed_in": "r²SCAN", "starting_structure": "a calculated one from the Alexandria database"}, "values": {"filled_shells": {"Co 3d": {"electrons_per_atom": 8.0, "centre_eV": -2.08, "lower_mark_eV": -4.2, "upper_mark_eV": -1.0}, "Rh 4d": {"electrons_per_atom": 8.6, "centre_eV": -3.31, "lower_mark_eV": -5.4, "upper_mark_eV": -1.6}, "Al 3p": {"electrons_per_atom": 2.1, "centre_eV": -4.07, "lower_mark_eV": -7.7, "upper_mark_eV": -1.0}}, "states_at_the_fermi_level_per_eV_per_atom": 0.37, "mean_states_per_eV_per_atom_in_ranges_from_the_fermi_level": {"−1.5 to 0 eV": 0.54, "−0.3 to 0 eV": 0.32, "0 to 0.3 eV": 0.35, "0 to 1.5 eV": 0.39}, "shares_at_the_fermi_level_percent": {"Al 3p": 42, "Rh 4d": 27, "Co 3d": 19, "the rest": 12}, "states_at_the_fermi_level_per_eV_per_atom_of_its_element": {"Co 3d": 0.49, "Rh 4d": 0.35, "Al 3p": 0.27}}, "ground_state": {"method": "r²SCAN", "program": "our DFT code", "energy_above_hull_meV_per_atom": 60, "magnetic_order": "antiferromagnetic"}, "notes_on_the_results": {"notes": ["Within 1.5 eV of the Fermi level the density of states, per eV and atom and averaged over about 0.1 eV, is highest (1.09) at −1.15 eV. Within 1.5 eV of the Fermi level it is lowest (0.25) at −0.75 eV."]}, "run_times": {"this_property": ["Our DFT code, r²SCAN single point with density of states (14 atoms, 6×6×6 k-mesh, 1,452-point k-mesh for the density of states, spin-polarised): 52 s on 16 vCPUs (AMD EPYC)."]}}